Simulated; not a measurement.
{"material": "amorphous SiO₂", "defect": "Sr in place of Si", "method": "These results are calculated by density functional theory, in the hybrid HSE06 unless a key names another functional. The film is modelled by 6 periodic cells, with no surface, which were chosen from 12 for a low energy, a wide gap and few dangling bonds. First the learned potential PET-MAD-S 1.6 quenched them from the melt at about 80 K/ps, with springs to keep hot anions from pairing. r²SCAN then aged each by keeping whichever of over 100 local disturbances lowered it, and r²SCAN+rVV10 relaxed it to zero stress. Plain r²SCAN then relaxed its atoms once more. Each site is a random Si atom of a cell. The film only relaxes about the defect, and isn't melted or annealed with it, so an impurity that was there during growth may be bonded otherwise. Our plane-wave PAW DFT code relaxed each charge at fixed volume and spin, first in r²SCAN (500 eV) from distorted starts and from the neighbouring charges' structures, and then in HSE06 (450 eV) from the best of those, at the k-point (¼, ¼, ¼), with Γ too for the band edges. Spin–orbit coupling and zero-point motion are left out. Charged cells have Kumagai and Oba's correction, and vertical levels that of Gake et al., both in our own code, with the film's dielectric constants from perturbation theory in r²SCAN, at Γ in one to three of its cells. A carrier that is trapped away from the defect gets a point charge of its own, even in a neutral cell. Where such a neutral has one pair and no spin, the defect's point charge is shifted by the dipole of the ions' moves. With a distant carrier the correction is rough, and can be off by more than the error stated below.", "known_error": "In our tests, mostly on vacancies, H and main-group guests in oxides and nitrides, a site's thermodynamic level in HSE06 moved by 0.05 eV in VASP at the same structures (root mean square), by 0.2 in a cell four times as large, and by 0.2 with 60% more starts, which moved a mean of six sites by 0.1. Most hardly moved, and a few by 1 eV or more. Those starts moved HSE06's vertical levels by 0.4 eV, and formation energies in both HSE06 and r²SCAN by 0.2, apart from two sites in Si₃N₄. Where we compared them, HSE06's gaps of such cells lay from about 1.5 eV under measured ones (SiO₂ and AlN) to about 1 over (Nb₂O₅), so whether a level near an edge is in a real film's gap isn't settled.", "check_against_measurements": "In HSE06, eleven vertical levels in amorphous oxides were 0.9 eV from measured absorption, photoemission and detrapping energies (root mean square), which misses our bar of 0.6, though an absorption also has the attraction that these leave out. The error in a change was 1.2 eV, against 2.1 for predicting none. HSE06's thermodynamic levels in two silicate glasses failed against redox potentials in melts: under 80% of pairs were in order, and changes were worse than predicting none. A melt compensates each charge and these cells don't, and the errors follow the defect's charge, by about 1 eV for each unit.", "warnings": ["Some of these results are doubtful; see the notes after them."], "definitions": "A level is the Fermi level at which two relaxed charges are equal in energy, whatever barrier lies between them. A vertical level keeps the atoms of its first charge, and has no attraction between electron and hole. Each method's edges are its own highest filled and lowest empty levels of the same cell with nothing added. They can be tail states, and they and the film's own traps can lie on the miscoordinated atoms that a fast quench leaves. U is the level at which a charge gains an electron less that at which it loses one. It is given only at sites where every carrier is on or beside the defect, and the spin on the Sr changes in both steps with no bond between anions made or broken, so its mean needn't be the difference of the mean levels. A carrier counts as spread if under about half of it lies in a sphere of 15 atoms' volume. So small a cell can't hold a shallow, hydrogen-like state. A state with no unpaired electron is spin-restricted. Each method has its own state of each charge, which is the lowest that it found before any correction, except that one with a spread carrier has to be 0.7 eV lower to count, and one with a carrier trapped elsewhere 0.5 eV. Charges that weren't tried can be lower, as the film itself can trap further carriers. A bond is any contact within 0.45 Å of the covalent radii's sum that no third atom bridges at over 80°. But two cations, or two anions, that have two N or O neighbours in common count as bonded only if they share a filled orbital near the gap. Formation energies have the Fermi level at the method's own valence edge, and exchange atoms with fcc Sr and Si. They leave out what the glass itself gained, where undoing the defect shows a gain. If the Sr held all the change, its formal valence would be the charge plus 4.", "charges_tried": ["0", "−1", "−2"], "sites": 6, "levels": [{"charges": "0/−1", "above_valence_edge_in_hse06_ev": {"mean": 3.85, "standard_deviation": 0.26, "sites": 6}, "below_conduction_edge_in_hse06_ev": {"mean": 3.64, "standard_deviation": 0.26, "sites": 6}, "above_valence_edge_by_site_in_hse06_ev": [4.0, 3.84, 4.02, 4.12, 3.75, 3.39], "above_valence_edge_where_all_carriers_are_on_or_beside_the_defect_in_hse06_ev": {"mean": 3.86, "standard_deviation": 0.29, "sites": 5}, "above_valence_edge_in_r2scan_ev": {"mean": 2.72, "standard_deviation": 0.21, "sites": 6}, "notes_on_hse06": ["At 5 of the 6 sites the spin changes on the atoms beside the Sr, and hardly on the Sr itself.", "At 1 of the 6 sites a carrier lies mainly on the film's atoms beyond the defect's first neighbours at charge 0, in a trap that the film has anyway or that the defect made."]}, {"charges": "−1/−2", "above_valence_edge_in_hse06_ev": {"mean": 3.88, "standard_deviation": 0.52, "sites": 6}, "below_conduction_edge_in_hse06_ev": {"mean": 3.61, "standard_deviation": 0.54, "sites": 6}, "above_valence_edge_by_site_in_hse06_ev": [3.59, 3.18, 4.28, 4.57, 4.11, 3.56], "above_valence_edge_in_r2scan_ev": {"mean": 3.14, "standard_deviation": 0.48, "sites": 6}, "notes_on_hse06": ["At all 6 sites the spin changes on the atoms beside the Sr, and hardly on the Sr itself."]}, {"charges": "0/−2", "above_valence_edge_in_hse06_ev": {"mean": 3.87, "standard_deviation": 0.34, "sites": 6}, "below_conduction_edge_in_hse06_ev": {"mean": 3.63, "standard_deviation": 0.36, "sites": 6}, "above_valence_edge_by_site_in_hse06_ev": [3.8, 3.51, 4.15, 4.34, 3.93, 3.48], "above_valence_edge_where_all_carriers_are_on_or_beside_the_defect_in_hse06_ev": {"mean": 3.94, "standard_deviation": 0.33, "sites": 5}, "above_valence_edge_in_r2scan_ev": {"mean": 2.93, "standard_deviation": 0.32, "sites": 6}, "notes_on_hse06": ["At 1 of the 6 sites a carrier lies mainly on the film's atoms beyond the defect's first neighbours at charge 0, in a trap that the film has anyway or that the defect made."]}], "vertical_levels": [{"from_charge": "−1", "to_charge": "0", "above_valence_edge_in_hse06_ev": {"mean": 1.46, "standard_deviation": 0.15, "sites": 6}, "below_conduction_edge_in_hse06_ev": {"mean": 6.03, "standard_deviation": 0.16, "sites": 6}, "above_valence_edge_by_site_in_hse06_ev": [1.45, 1.44, 1.35, 1.72, 1.5, 1.3]}, {"from_charge": "−1", "to_charge": "−2", "above_valence_edge_in_hse06_ev": {"mean": 6.2, "standard_deviation": 0.51, "sites": 6}, "below_conduction_edge_in_hse06_ev": {"mean": 1.3, "standard_deviation": 0.54, "sites": 6}, "above_valence_edge_by_site_in_hse06_ev": [5.81, 5.77, 6.65, 6.87, 6.42, 5.67]}, {"from_charge": "−2", "to_charge": "−1", "above_valence_edge_in_hse06_ev": {"mean": 2.46, "standard_deviation": 0.32, "sites": 6}, "below_conduction_edge_in_hse06_ev": {"mean": 5.03, "standard_deviation": 0.33, "sites": 6}, "above_valence_edge_by_site_in_hse06_ev": [2.6, 2.15, 2.56, 2.86, 2.62, 2.0]}], "states_in_hse06": [{"charge": "0", "sites_by_where_its_carriers_lie": {"on or beside the defect": 5, "some trapped elsewhere in the film": 1}, "sites_where_it_is_the_lowest_of_the_charges_tried_somewhere_in_the_gap": 6, "sites_by_unpaired_electrons": {"0": 6}, "sites_with_a_new_bond_between_anions": {"O–O": 6}, "the_guests_spin_and_bonds_are_of": "the 5 of these sites with no carrier elsewhere", "bonds_of_the_added_Sr": {"O": {"mean_number": 5.0, "mean_length_angstrom": 2.57}}, "formation_energy_in_r2scan_ev": {"mean": 5.23, "standard_deviation": 0.8, "sites": 6}}, {"charge": "−1", "sites_by_where_its_carriers_lie": {"on or beside the defect": 6}, "sites_where_it_is_the_lowest_of_the_charges_tried_somewhere_in_the_gap": 4, "sites_by_unpaired_electrons": {"1": 6}, "sites_by_element_with_most_spin": {"O": 6}, "spin_on_the_added_Sr_where_the_state_has_unpaired_electrons": {"mean": -0.01, "standard_deviation": 0.0, "sites": 6}, "bonds_of_the_added_Sr": {"O": {"mean_number": 5.3, "mean_length_angstrom": 2.47}}, "formation_energy_in_r2scan_ev": {"mean": 7.95, "standard_deviation": 0.68, "sites": 6}}, {"charge": "−2", "sites_where_it_is_the_lowest_of_the_charges_tried_somewhere_in_the_gap": 6, "sites_by_unpaired_electrons": {"0": 6}, "bonds_of_the_added_Sr": {"O": {"mean_number": 5.2, "mean_length_angstrom": 2.46}}, "formation_energy_in_r2scan_ev": {"mean": 11.09, "standard_deviation": 0.5, "sites": 6}}], "film": {"cells": 6, "atoms_in_a_cell": {"O": 72, "Si": 36}, "atoms_of_all_its_cells_by_number_of_bonds_in_r2scan": {"O": {"2": 432}, "Si": {"4": 216}}, "density_in_r2scan_rvv10_g_per_cm3": 2.26, "static_dielectric_constant_in_r2scan": 3.8, "electronic_dielectric_constant_in_r2scan": 2.14, "gap_in_hse06_ev": 7.49, "gap_in_r2scan_ev": 6.37, "cells_found_to_trap_one_hole_stably_with_nothing_added_in_hse06": "2 of 6", "cells_found_to_trap_one_electron_stably_with_nothing_added_in_hse06": "1 of 6"}, "notes_on_the_results": {"warnings": ["HSE06 often shares a hole between two O in silica, as at five of our six sites of Al there, where spin resonance finds it on one."]}, "run_times": ["a batch of r²SCAN relaxations in our DFT code, 93 runs (108 atoms): 15 to 783 s each on 16 vCPUs (AMD EPYC, Intel Xeon).", "a batch of r²SCAN single points in our DFT code, 6 runs (108 atoms): 9 to 12 s each on 16 vCPUs (AMD EPYC).", "a batch of HSE06 relaxations in our DFT code, 43 runs (108 atoms): 71 to 1,956 s each on 16 vCPUs (AMD EPYC).", "a batch of HSE06 single points in our DFT code, 12 runs (108 atoms): 28 to 807 s each on 16 vCPUs (AMD EPYC).", "a further r²SCAN relaxation in our DFT code, 6 runs: 46 to 143 s each on 8 vCPUs (Intel Xeon).", "a further HSE06 relaxation in our DFT code, 6 runs: 159 to 682 s each on 8 vCPUs (Intel Xeon)."]}